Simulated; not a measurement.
{"formula": "KIO2F2", "space_group": "Pca2_1", "property": "large polarons", "method": {"name": "r²SCAN, by Fröhlich's model and Feynman's solution of it, from the band masses, the Born charges and the vibrations at Γ", "program": "dft", "known_error": "In our tests on six simple semiconductors and halides, the electrons' coupling lay within 20% of the value that follows from measurements in five (listed by Devreese, arXiv:cond-mat/0004497) and was half of it in CuCl (whose measured phonon we took from memory), and holes, edges of d or f bands and compounds of Pb, Bi or Po weren't tested."}, "notes": ["Spin–orbit coupling is left out. Where an edge is made of the levels of I, other than s levels, it can change that carrier's mass severalfold, and the other values change with the mass.", "Masses are in electron masses, at the polar phonons' energy from each band edge, and α is the Fröhlich coupling. The model leaves out short-range forces, which can trap a carrier whatever its α.", "Here k is in the reciprocal vectors of the cell that is given.", "The remaining notes are on the crystal's structure and ground state.", "The gap of a halide in r²SCAN is typically 25 to 35% too narrow, by our tests.", "With spin–orbit coupling a gap in r²SCAN is usually too narrow, so it needn't be nearer the real one than the gap without."], "values": {"electron_frohlich_coupling": 5.97, "electron_polaron_binding_meV": null, "electron_polaron_mass_m_e": null, "hole_frohlich_coupling": 12.4, "hole_polaron_binding_meV": null, "hole_polaron_mass_m_e": null, "mean_longitudinal_polar_phonon_meV": 36}, "structure": {"cell": {"a": 8.296, "b": 6.076, "c": 8.319}, "sites": [["K", "4a", 0.2108, 0.0374, 0], ["I", "4a", -0.003, 0.4319, 0.2838], ["O", "4a", 0.0433, 0.6527, 0.9853], ["O", "4a", 0.2002, 0.3386, 0.2606], ["F", "4a", 0.0692, 0.7278, 0.3635], ["F", "4a", 0.0794, 0.8706, 0.7069]], "relaxed_in": "r²SCAN", "starting_structure": "a calculated one from the Materials Project"}, "ground_state": {"method": "r²SCAN", "program": "dft", "energy_above_hull_meV_per_atom": 0, "magnetic_order": "none"}, "notes_on_the_results": {"notes": ["ε∞ is 2.58 and ε₀ is 6.20, and 1/ε∞ − 1/ε₀, as a mean over directions, is 0.226. The longitudinal polar modes that screen most lie between 13 and 103 meV. One mean stands for them only roughly.", "Electrons, at the zone-boundary point k = (0, 0.5, 0): the conductivity mass is 1.4, and α uses ⟨√m⟩² = 1.6, over 2 bands. Summed over the polar modes, α is 5.97, and with a mean phonon of 36 meV the length √(ħ/2mω) is 8.2 Å. The polaron is bound by 239 meV, and its mass is 12. With the band's anisotropy, the coupling adds to the polaron's mass, to first order, as α = 7.30 would in a round band. The bands' mixing, which is left out, would make the polaron heavier. By direction and band, the masses run from about 0.60 to 5.6 or more, so one mass stands for them only roughly. The polaron's binding and mass count as no value, since so strongly coupled a carrier may well trap itself and hop, which a large polaron's model doesn't describe.", "Holes, at a point near k = (0.28, 0, 0): the conductivity mass is 5.1, and α uses ⟨√m⟩² = 6.9. Summed over the polar modes, α is 12.43, and with a mean phonon of 37 meV the length √(ħ/2mω) is 3.9 Å. The polaron is bound by 709 meV, and its mass is 3600. With the band's anisotropy, the coupling adds to the polaron's mass, to first order, as α = 17.62 would in a round band. By direction and band, the masses run from about 2.4 to 110 or more, so one mass stands for them only roughly. The polaron's binding and mass count as no value, since so strongly coupled a carrier may well trap itself and hop, which a large polaron's model doesn't describe. Many carriers would lie further from the edge than the band was followed, so the conductivity mass and the polaron's mass are rough.", "Each band within 0.12 eV of an edge is calculated out to 0.4 Å⁻¹ from it, and interpolated smoothly between the calculated directions. The conductivity mass is from the carriers' mean squared speed in those bands, by Boltzmann's weights. Their kT is set to two fifths of the phonons' energy, so that a parabolic band's current would be carried at that energy.", "For the coupling and the range of masses, a band is taken as a parabola in each direction, which understates α and the polaron's mass where it flattens further out. Where it doesn't reach the phonons' energy, the parabola is fitted where it comes nearest to that, and is rough. In the coupling, a split-off band counts by its Boltzmann factor at 300 K, or is left out if it's over 0.04 eV away and flat in some direction. A polaron's mass is the conductivity mass times the factor that Feynman's whole solution gives for the ellipsoid that best fits its band."]}, "run_times": {"this_property": ["r²SCAN DFPT Γ-point phonons, permittivity and Born charges with their ground state (24 atoms, 24 k-points, further k-points of its own for the field's response): 66 s on 16 vCPUs (AMD EPYC).", "r²SCAN single point with band energies, 2 runs (24 atoms, 24 k-points): 20 s (bands at 56 k-points) and 30 s (bands at 98 k-points) on 16 vCPUs (AMD EPYC).", "Together these used 31 vCPU-minutes."]}}